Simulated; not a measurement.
{"formula": "C", "space_group": "Fd-3m", "property": "relaxed structure and ground state", "method": {"name": "rVV10", "program": "VASP 6.6.1", "in_general": "The crystal is relaxed with density functional theory in VASP, a plane-wave PAW code, using rVV10, a nonlocal van der Waals functional, with spin. DFT starts from a learned potential's guess (PET-MAD or PET-OMat) where that lies near the starting structure, and from the starting structure too where the guess goes far. A few collinear magnetic orders are tried wherever a moment survives, and the relaxation keeps the starting symmetry unless such an order lowers it. All this is at 0 K, for perfectly ordered crystals, without zero-point energy, spin–orbit coupling or a Hubbard U. VASP gives the energies, forces and stresses, and our own optimiser moves the atoms and the cell, with the stress corrected for the finite cutoff."}, "values": {"volume_Å3_per_atom": 5.74, "density_g_per_cm3": 3.47, "formation_energy_eV_per_atom": 0.148, "band_gap_eV": 4.3, "least_direct_gap_eV": 5.66, "magnetic_order": "none"}, "structure": {"origin_choice": 2, "cell": {"a": 3.581}, "sites": [["C", "8a", 0.125, 0.125, 0.125]], "relaxed_in": "rVV10", "starting_structure": "a measured one from the Crystallography Open Database", "before_relaxation": {"space_group": "Fd-3m", "origin_choice": 2, "cell": {"a": 3.567}, "sites": [["C", "8a", 0.125, 0.125, 0.125]]}}, "measured": ["Measured at 293 K: a = 3.567 Å (Houben et al., Journal of Applied Crystallography, 2023; COD 2300702). The relaxed volume is 1.2% larger."], "notes_on_the_results": {"notes": ["Relaxed C: space group Fd-3m, 2 atoms in the primitive cell, 5.74 Å³ per atom, 3.47 g/cm³", "Neighbours: C has 4 C at 1.55 Å.", "Formation energy: 0.148 eV per atom, from graphite (space group P6_3/mmc).", "Magnetism: no moments survive from a start with parallel spins.", "Band gap (rVV10): 4.30 eV, indirect, from Γ to a point near k = (0.71, 0, 0). The least direct gap is 5.66 eV, at Γ. Here k is in the reciprocal axes of the conventional cell."]}, "run_times": {"this_calculation": ["VASP, rVV10 single point, 2 runs (2 atoms): 8 s (7×7×7 k-mesh, spin-polarised, light settings) and 18 s (12×12×12 k-mesh) on 16 vCPUs (AMD EPYC).", "The learned potential PET-OMat, finite-difference Hessian to precondition DFT's relaxation (2 atoms): 9 s on 4 vCPUs (AMD EPYC).", "VASP, rVV10 relaxation (2 atoms, 7×7×7 k-mesh, 3 steps): 29 s on 16 vCPUs (AMD EPYC).", "VASP, rVV10 single point with band energies (2 atoms, 9×9×9 k-mesh, bands at 154 k-points): 18 s on 16 vCPUs (Intel Xeon).", "Together these used 20 vCPU-minutes."]}}